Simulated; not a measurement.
{"formula": "LaGaO3", "space_group": "Pnma", "property": "the band gap in LAK, TASK, mTASK or HLE17, semilocal stand-ins for a hybrid", "method": {"name": "a meta-GGA made for gaps, starting from the crystal as relaxed in r²SCAN", "program": "VASP 6.6.1", "settings": {"functional": "TASK"}, "run_in": "TASK", "in_general": "Each meta-GGA is self-consistent on the ground state's structure and magnetic order, without spin–orbit coupling. In our tests against measured gaps, mean errors for s–p semiconductors and wide-gap insulators were: TASK +0.1 and −0.5 eV, mTASK +0.4 and +0.5, LAK −0.2 and −2.4, HLE17 −0.3 and −1.7, and r²SCAN −0.6 and −2.5. All were low for oxides with empty d shells, and TASK averaged −0.7 in oxides and fluorides. VASP gives the levels, and our own scripts find the band edges. Any check in GPAW calls Libxc through a wrapper of our own for LAK and HLE17, and makes some of its PAW files afresh."}, "values": {"band_gap_in_TASK_in_eV": 5.3, "excess_of_the_least_direct_gap_over_the_band_gap_in_TASK_in_eV": 0.11}, "structure": {"cell": {"a": 5.501, "b": 7.782, "c": 5.522}, "sites": [["La", "4c", 0.0203, 0.25, 0.4947], ["Ga", "4a", 0, 0, 0], ["O", "4c", -0.0086, 0.25, 0.9307], ["O", "8d", 0.2261, 0.5371, 0.7267]], "relaxed_in": "r²SCAN", "starting_structure": "a measured one from the Crystallography Open Database"}, "notes_on_the_results": {"notes": ["Band gap in TASK, by VASP, on the structure that r²SCAN gave: 5.30 eV, indirect, from the zone-boundary point k = (0.5, 0, 0.5) to Γ. The least direct gap is 5.41 eV, at Γ. Here k is in the reciprocal axes of the conventional cell.", "Band gap in r²SCAN itself, by our DFT code in the ground state: 4.39 eV, indirect, from the zone-boundary point k = (0.5, 0, 0.5) to Γ."]}, "run_times": {"this_calculation": ["VASP, TASK ground state and band-edge search (20 atoms, 36 k-points): 15 min on 16 vCPUs (AMD EPYC)."]}}